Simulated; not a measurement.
{"film": "amorphous InGaZnO₄ (cooled at 270 K/ps)", "defect": "one H in an oxygen vacancy", "method": "Plane-wave PAW DFT in VASP 6.6.1, with the potentials In_d, Ga_d_GW, Zn, O and H, at 450 eV, in a periodic amorphous cell of about 72 metal atoms, made self-consistent at the one k-point (¼, ¼, ¼). Each run begins with a rough one in PBEsol, which in a charged cell gives a BRMIX warning, as it starts from neutral atoms. Every run is a single point at a structure that r²SCAN relaxed in our DFT code, in a cell that a learned potential had quenched. A defect's structure is a minimum from a search about one site. It needn't be the lowest there, nor its charge the stable one. The cell has one defect for about 100 O, and a uniform background cancels any charge. Its O are matched to the perfect film's by the least movement, which also names any vacant site, and a distance from the defect is from the nearest of that site and its H. r²SCAN and LAK are meta-GGAs, and HSE06 is a screened hybrid. A quadrupole coupling, as NMR sees it, is C_Q = eQV_zz/h, where V_zz is the largest principal value in size of the electric field gradient at the nucleus, with the atoms at rest and no spin. η is that tensor's asymmetry, from 0 to 1, and near 1 the sign of C_Q means little. Q is 2.85783 for ²H, −25.58 for ¹⁷O, 772 for ¹¹⁵In, 107 for ⁷¹Ga and 122 for ⁶⁷Zn, in mb (Pyykkö, Mol. Phys. 116, 1328, 2018), the last good to 8%. The cores are frozen, so their polarisation is left out. The atoms described are any H, any hydroxyl's O, the nearest metal to any H on metal and, where electrons are trapped, the nearby metal or pair of metals whose spheres gain most s electrons in r²SCAN. Beside an H, those must also match the metals that hold the electrons in our DFT code. If that leaves no O or no metal, the most changed one is added, which is that within 4 Å whose 1s level the defect moves most, up or down. In, Ga and Zn count as bonded to O within 2.65, 2.35 and 2.5 Å, and to H within 2.45, 2.2 and 2.25, and H to O within 1.3.", "film's_making": "The film is modelled by 8 cubic, periodic and stoichiometric cells of 168 atoms, with no surface and no hydrogen of their own. A learned potential cooled each from a melt, at 270 K/ps from 1,900 to 700 K, at no pressure. r²SCAN relaxed the cells to zero pressure, though a cube keeps a shear stress of about 1 GPa, and aged them: it put a vacancy (neutral, and +2) or a proton at each O, or a hydride beside each metal atom, relaxed, undid that and relaxed again, and kept any form that was over 0.04 eV lower with no O–O or metal–metal bond. A wider search can still find lower ones. A sputtered or ALD film isn't made so, and its structure may differ.", "known_errors": "Against PySCF's r²SCAN with all electrons in 11 small molecules, the gradients at In, Ga and Zn were on average 10 to 12% too small with the usual potentials, and 2 to 4% with semicore ones, which free the next s and p shells. With either they were about 4% too small at O, and 3% too large at H. In four cells of amorphous InGaZnO₄, semicore potentials raised In's by 10%, Ga's by 9% and Zn's by 4%. No value here is corrected for that. In five defects' cells with the usual potentials, a cutoff of 600 eV or four k-points moved an element's in r²SCAN by under 1% on average. No larger cell was tried, and no second code has repeated a film.", "lab_check": "Against seven measured couplings of Zn, Ga and O in crystalline oxides and hydroxides, r²SCAN's median miss was 20%, which misses our bar of 15%, LAK's 20% and HSE06's 18%. r²SCAN's were 20 to 26% too small at three Ga, 43% at the one Zn, and up to 17% too large at three O. With semicore potentials, which we tried afterwards, its median miss was 18%. We found none at In or H, or in a film.", "series": "Quadrupole couplings: single H atoms in oxygen vacancies in amorphous InGaZnO₄ (cooled at 270 K/ps)", "cell": {"name": "cell 1, site 88", "atoms_with_no_defect": "In24 Ga24 Zn24 O96", "side_Å": 13.06, "film's_density_g/cm³": 5.75}, "charge": "−1", "hydrogen_is": "H on metal", "metals_about_the_vacant_site_in_the_perfect_film": "In2Ga", "atoms_within_4_Å_of_the_defect_or_described_below,_by_their_numbers_in_this_cell,_xyz_in_Å": "the vacant site: 0.57 0.82 1.04; H 167: 0.00 0.00 0.00; Ga 41: -0.87 -0.68 1.07; In 1: 0.32 2.41 1.81; In 6: 2.89 1.27 1.31; O 164: -0.30 1.89 -1.90; O 88: -0.11 -1.35 2.57; O 138: 2.77 -0.81 0.99; O 81: -2.18 -1.74 0.31; O 115: -1.62 2.82 0.75; O 153: 1.04 3.67 0.23; O 163: -2.22 0.30 2.04; Ga 24: -1.92 2.14 -0.99; O 123: 2.82 1.61 -0.84; Ga 42: 0.18 0.57 -3.09; O 127: 1.65 -0.43 -2.67; O 75: -2.89 0.62 -1.14; In 18: 1.70 -2.21 2.26; In 5: 1.54 3.00 -1.63; O 133: 3.07 2.16 3.29; O 148: -1.00 3.18 3.44; Zn 68: -2.52 2.18 2.62; In 22: -3.75 -0.33 0.63; O 159: 2.20 -0.76 4.12; In 23: 3.54 -0.10 -1.77", "about_this_form": ["In r²SCAN this form's highest filled level lies over the conduction edge or within 0.3 eV of it, so in a larger cell the band may take its electrons.", "Its H is bonded as at charge +1, and metals nearby trap the two further electrons. Except in Ga-rich films with no In, such forms nearly always lie over their site's form at +1 in HSE06, even with the Fermi level at the conduction edge."], "nuclei": [{"nucleus": "²H of atom 167", "is": "an H on metal", "neighbours_(and_how_many_O_each_metal_has)": "Ga at 1.54 Å (3 O); nearest O at 2.70 and 2.80 Å", "C_Q_MHz": {"r²SCAN": 0.08, "LAK": 0.083, "HSE06": 0.081}, "η": {"r²SCAN": 0.01, "LAK": 0.01, "HSE06": 0.01}}, {"nucleus": "¹⁷O of atom 133", "is": "the most changed O within 4 Å", "neighbours_(and_how_many_O_each_metal_has)": "Ga at 1.84 Å (4 O), In at 2.15 Å (6 O), In at 2.18 Å (4 O)", "from_the_defect_Å": 3.61, "in_the_perfect_film": "Ga at 1.86 Å (4 O), In at 2.15 Å (6 O), In at 2.35 Å (6 O), In at 2.45 Å (6 O)", "moved_from_there_Å": 0.8, "in_the_perfect_film_in_r²SCAN": {"C_Q_MHz": 3.2, "η": 0.52}, "C_Q_MHz": {"r²SCAN": 5.94, "LAK": 5.58, "HSE06": 6.23}, "η": {"r²SCAN": 0.3, "LAK": 0.27, "HSE06": 0.3}}, {"nucleus": "⁷¹Ga of atom 41", "is": "the nearest metal to an H on metal", "neighbours": "O at 1.81, 1.84 and 1.94 Å; H at 1.54 Å; nearest metal In at 2.94 Å", "from_the_defect_Å": 1.54, "in_the_perfect_film": "O at 1.80, 1.81, 1.84 and 1.91 Å; nearest metal In at 3.00 Å", "moved_from_there_Å": 0.38, "in_the_perfect_film_in_r²SCAN": {"C_Q_MHz": 23.4, "η": 0.45}, "C_Q_MHz": {"r²SCAN": 33.9, "LAK": 33.8, "HSE06": 34.6}, "η": {"r²SCAN": 0.81, "LAK": 0.81, "HSE06": 0.82}}, {"nucleus": "¹¹⁵In of atom 1", "is": "a metal with a share of the trapped electrons", "neighbours": "O at 2.14, 2.24, 2.25 and 2.48 Å; nearest metal In at 2.86 Å", "from_the_defect_Å": 1.78, "in_the_perfect_film": "O at 2.07, 2.10, 2.11, 2.15, 2.26 and 2.45 Å; nearest metal Ga at 2.98 Å", "moved_from_there_Å": 0.3, "s_electrons_gained_in_r²SCAN": 0.23, "in_the_perfect_film_in_r²SCAN": {"C_Q_MHz": -188, "η": 0.94}, "C_Q_MHz": {"r²SCAN": 296, "LAK": 302, "HSE06": 310}, "η": {"r²SCAN": 0.72, "LAK": 0.81, "HSE06": 0.78}}, {"nucleus": "¹¹⁵In of atom 6", "is": "a metal with a share of the trapped electrons", "neighbours": "O at 2.10, 2.11, 2.17 and 2.18 Å; nearest metal In at 2.86 Å", "from_the_defect_Å": 2.38, "in_the_perfect_film": "O at 2.10, 2.11, 2.13, 2.15, 2.26 and 2.56 Å; nearest metal In at 3.08 Å", "moved_from_there_Å": 0.31, "s_electrons_gained_in_r²SCAN": 0.07, "in_the_perfect_film_in_r²SCAN": {"C_Q_MHz": 173, "η": 0.29}, "C_Q_MHz": {"r²SCAN": 179, "LAK": 180, "HSE06": 188}, "η": {"r²SCAN": 0.32, "LAK": 0.39, "HSE06": 0.33}}], "other_atoms_within_4_Å": {"columns": "the atom (and its neighbours), its distance from the defect in Å, C_Q in MHz in the perfect film in r²SCAN, the same here in r²SCAN, LAK and HSE06, and η here in r²SCAN", "rows": ["O 164 (InGa2) 2.70 6.42 6.24 5.88 6.45 0.38", "O 88 (InGaZn) 2.74 5.10 5.46 5.00 5.70 0.40", "O 138 (In2Ga) 2.74 2.71 3.30 2.95 3.47 0.52", "O 81 (In2Ga) 2.80 5.85 5.92 5.46 6.16 0.56", "O 115 (InGa2Zn) 2.98 2.63 2.88 2.75 2.99 0.15", "O 153 (In2Ga, was In3Ga) 2.99 2.66 3.91 3.64 4.15 0.55", "O 163 (InGa2Zn) 3.01 0.96 -1.13 -1.10 -1.15 0.91", "Ga 24 (4 O) 3.04 18.3 -15.1 -15.1 -15.9 0.92", "O 123 (In3) 3.04 4.12 4.74 4.32 5.03 0.40", "Ga 42 (4 O) 3.15 30.3 29.6 29.7 30.7 0.39", "O 127 (In2Ga) 3.17 -4.64 4.62 4.22 4.84 0.89", "O 75 (InGa2) 3.17 5.68 5.13 4.81 5.33 0.65", "In 18 (6 O) 3.46 -190 -198 -196 -208 0.99", "In 5 (5 O) 3.58 182 211 209 222 0.39", "O 148 (InGaZn2) 3.71 -1.86 -2.42 -2.35 -2.48 0.97", "Zn 68 (5 O) 3.72 24.7 16.1 16.6 16.6 0.62", "In 22 (6 O) 3.82 270 227 223 239 0.36", "O 159 (InGa2) 3.83 4.63 4.39 4.19 4.54 0.76", "In 23 (5 O) 3.95 355 346 342 363 0.18"]}, "run_times": ["r²SCAN ground state, with core levels and field gradients, in VASP, 2 runs (168 atoms): 696 to 793 s each on 16 vCPUs (AMD EPYC, Intel Xeon).", "LAK ground state, with core levels and field gradients, in VASP (168 atoms): 690 s on 16 vCPUs (Intel Xeon).", "HSE06 ground state, with core levels and field gradients, in VASP (168 atoms): 3,844 s on 16 vCPUs (Intel Xeon)."]}